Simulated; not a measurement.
{"property": "capture of carriers at a defect's level", "host": "silicon", "formula": "Si", "space_group": "Fd-3m", "defect": "an interstitial Nb", "symbol": "Nb_i", "level": "(0/-1)", "series": ["Capture at the levels of Nb_i in silicon", "Capture at the (0/-1) level of Nb_i in silicon, alone and with a neighbouring defect", "Capture at the (0/-1) level of interstitials in silicon", "Capture at the (0/-1) level of interstitial Nb, in several hosts"], "method": "Every value is calculated by DFT, and not measured, in our plane-wave PAW DFT code. Each is under its method's name: the screened hybrid HSE06; DD-r²SCAN, which is r²SCAN with a share of 1/ε∞ = 0.089 of unscreened exact exchange; the middle-range hybrid HISS; or plain r²SCAN, whose gap is too narrow. The cell has 216 sites, on r²SCAN's lattice, with a shifted 2×2×2 k-mesh and smooth cutoffs centred on 300 eV (HSE06 and HISS) and 330 eV (DD-r²SCAN and r²SCAN). Each charge's start came from a search of many sites, shapes and spins in r²SCAN and HSE06. HSE06 relaxed those starts. To find two states that a downhill path joins, one charge's structure is then given the other charge and relaxed. Each method relaxed both states at those spins, and followed each along the line through the minima, with closed shells kept unpolarised. Lower electronic states were searched for at both minima's structures, and not at the other points. The points take a looser SCF tolerance than the default, which moved a test's energy by under 0.2 meV. Where the carrier leaves its orbital on the defect, the difference of the two curves is extended as a straight line. Levels have Kumagai and Oba's correction (Phys. Rev. B 89, 195205), and count from that method's own band edges. Cross-sections follow Alkauskas, Yan and Van de Walle (Phys. Rev. B 90, 075202), on each method's anharmonic curves. All take HSE06's electron–phonon coupling with the bands within 26 meV of the edge, uncorrected for the cell's charge, and a point charge's Sommerfeld factor at HSE06's harmonic mean mass. That analysis is by our own code. There is no spin–orbit coupling, dispersion term, vibrational entropy or narrowing of the gap by vibrations.", "lab_check": {"result": "This kind missed most of the marks that were set before it was compared with measurements. Only its levels passed. The figures are HSE06's, mostly for Si, Ge and GaN, and no gate oxide or silicon nitride was checked.", "levels": "Passed in HSE06 and DD-r²SCAN, and missed in the other two. 55 of 57 were found, and missed by 0.13 eV on average (10% of the gap), and by up to 0.67. DD-r²SCAN's missed by 0.13, HISS's by 0.18 and r²SCAN's by 0.28. Differences within a host missed by 0.14 eV, which is 90% of their mean size, though those over 0.2 eV had the right sign in 93% of pairs. The only three in oxides (Ga₂O₃ and ZnO) were all about 0.4 eV too shallow (34 to 71% of their depth). HSE06's gaps of GaN and AlN are 8% too narrow, and the other hybrids' 5 to 16% too wide. Oxides' gaps may be further off.", "relaxation_energies": "Missed. 20 were too large by 0.17 eV on average (53% of the measured mean), as an offset and not a factor, and the other hybrids' were larger still. In GaN about 0.07 eV of that comes from how the measured ones are defined. Changes within a host were good to 28%, and those over 0.1 eV had the right sign in 96% of pairs. Ten phonon energies were 37% too low, largely as they leave out the ions beyond the cell.", "light": "Missed. All 16 energies were too low, by 0.45 eV on average (17%; DD-r²SCAN's missed by 12% and HISS's by 11%) and by up to 1.3 in ZnO, though changes over 0.2 eV within a host all had the right sign. Ten widths in GaN were within 11% on average, but their order was unreliable.", "cross_sections": "Missed badly. 30 of 44 got a value. The 16 that release under three times their relaxation energy were off by a median factor of 10, and by up to 10⁵. The other 14 were off by a median factor of about 6,000, and by up to 10¹⁰ or more, nearly all too low, as were all 7 at attractive centres.", "barriers": "Missed. The cross-sections' own had a value for only 11, which missed by 0.02 eV on average, or as much as their size. Of the 16 classical barriers on the curves, 8 were under 0.1 eV, and the rest were 0.12 to 2.3 eV. So a high barrier or a small cross-section here doesn't show that the real capture is slow."}, "known_error": "A random sample, of 69 levels of 25 defects, was repeated in HSE06 in a cell about twice as large, at one k-point. In gaps over 2 eV the levels moved by 0.3% of the gap on average, the relaxation energies by 1.5% of their mean and the barriers by 5% of theirs. In narrower gaps those were 1.3%, 7% and 27%, the last mostly in a few cases. Cross-sections typically moved under twofold, but at worst by over 10⁵ (in Ge). By the later, fuller set of those repeats, about one in nine distances between the minima, and one in seven Huang–Rhys factors, moved by 10% or more. Searching 26 crossings in all coordinates changed their barriers by about 20% of their mean, and lowered 5 by over 0.1 eV. In a small cell, VASP's HSE06 repeated 172 sums of the two relaxation energies to 0.3% of their mean in the wider gaps, and to 0.5% in the narrower. In one more it ended in another electronic state, and was 55% higher. A barrier that rests on an extended curve is rough. Searching 47 defects again, with three times the random moves, found a state that was over 0.1 eV lower at 5 of their 154 stable charges (3%), all in oxides.", "definitions": "Q is the mass-weighted distance along the straight line from the higher charge's minimum (x = 0) to the lower's (x = 1). A charge's relaxation energy is its energy at the other's structure above its own minimum. Its phonon energy is from the cell's curvature along Q about that minimum, and its Huang–Rhys factor counts the phonons in its relaxation. A barrier on the curves is the least classical energy at which the two states meet, with the carrier at its band's edge. Tunnelling or a crossing off the line can make a real activation energy far lower, and a repulsive centre's field adds to it. Marcus's is (released − λ)²/4λ, for the mean relaxation energy λ, where the two are within twofold. A capture is inverted if it releases more than the final charge's relaxation energy. Light's energies are vertical ones, between the level and that band's edge. They're given where they lie in the gap and both charges keep the carrier on the defect, and don't show that it glows. A width is at half height, for a Gaussian. It takes one vibration along the line for all those in the cell, and so is narrower than they would give wherever soft and stiff ones both take part. A cross-section is for direct capture by many phonons alone, into one final structure, and is the coefficient over √(3kT/m), with the density-of-states mass. It leaves out capture through excited or hydrogen-like states, other vibrations, Auger capture and light, so a real one can be far larger. The carrier is taken to be in its band, though many oxides trap holes by themselves. A host's atom between the sites, with an empty site beside it, has sometimes just swung aside by about 1 Å, with its bonds whole. A small v is a vacancy.", "band_gap_eV": {"HSE06": 1.14, "DD-r²SCAN": 1.15, "HISS": 1.42, "r²SCAN": 0.77}, "level_above_valence_band_eV": {"HSE06": 0.95, "DD-r²SCAN": 0.91, "HISS": 1.25, "r²SCAN": 0.64}, "distance_between_the_minima_u½Å": {"HSE06": 0.98, "DD-r²SCAN": 0.95, "HISS": 1.0, "r²SCAN": 0.89}, "longest_move_of_an_atom_Å": {"HSE06": 0.06, "DD-r²SCAN": 0.06, "HISS": 0.07, "r²SCAN": 0.06}, "states": [{"charge": 0, "net_spin_μB": 1, "structure_in_HSE06": "One Nb lies between the sites, with 10 Si at 2.45 to 2.80 Å.", "relaxation_energy_eV": {"HSE06": 0.08, "DD-r²SCAN": 0.07, "HISS": 0.09, "r²SCAN": 0.06}, "phonon_energy_meV": {"HSE06": 25, "DD-r²SCAN": 25, "HISS": 26, "r²SCAN": 25}, "Huang_Rhys_factor": {"HSE06": 3.1, "DD-r²SCAN": 2.9, "HISS": 3.3, "r²SCAN": 2.6}}, {"charge": -1, "net_spin_μB": 0, "structure_in_HSE06": "One Nb lies between the sites, with 10 Si at 2.45 to 2.77 Å.", "relaxation_energy_eV": {"HSE06": 0.07, "DD-r²SCAN": 0.07, "HISS": 0.08, "r²SCAN": 0.06}, "phonon_energy_meV": {"HSE06": 26, "DD-r²SCAN": 27, "HISS": 27, "r²SCAN": 26}, "Huang_Rhys_factor": {"HSE06": 2.8, "DD-r²SCAN": 2.6, "HISS": 3.0, "r²SCAN": 2.3}}], "electron_capture": {"reaction": "Nb_i(0) + e⁻ → Nb_i(-1)", "centre": "neutral", "energy_released_eV": {"HSE06": 0.18, "DD-r²SCAN": 0.23, "HISS": 0.17, "r²SCAN": 0.13}, "barrier_on_the_curves_eV": {"HSE06": 0.05, "DD-r²SCAN": 0.13, "HISS": 0.03, "r²SCAN": 0.02}, "Marcus's_barrier_eV": {"HSE06": 0.04, "DD-r²SCAN": 0.09, "HISS": 0.02, "r²SCAN": 0.02}, "emitted_light_eV": {"HSE06": 0.11, "DD-r²SCAN": 0.16, "HISS": 0.09, "r²SCAN": 0.07}, "its_width_at_0_K_eV": {"DD-r²SCAN": 0.1}, "absorbed_light_that_frees_the_carrier_eV": {"HSE06": 0.26, "DD-r²SCAN": 0.31, "HISS": 0.26, "r²SCAN": 0.19}, "no_cross_section": "No usable electron–phonon coupling was obtained."}, "hole_capture": {"reaction": "Nb_i(-1) + h⁺ → Nb_i(0)", "centre": "attractive", "energy_released_eV": {"HSE06": 0.95, "DD-r²SCAN": 0.91, "HISS": 1.25, "r²SCAN": 0.64}, "barrier_rests_on_an_extended_curve_in": "HSE06, DD-r²SCAN, HISS and r²SCAN", "barrier_on_the_curves_eV": {"HSE06": "over 2.5", "DD-r²SCAN": "over 2.5", "HISS": "over 2.5", "r²SCAN": 1.69}, "Marcus's_barrier_eV": {"HSE06": "over 2.5", "DD-r²SCAN": 2.44, "HISS": "over 2.5", "r²SCAN": 1.36}, "emitted_light_eV": {"HSE06": 0.88, "DD-r²SCAN": 0.84, "HISS": 1.16, "r²SCAN": 0.58}, "its_width_at_0_K_eV": {"HSE06": 0.11, "DD-r²SCAN": 0.11, "HISS": 0.12, "r²SCAN": 0.1}, "absorbed_light_that_frees_the_carrier_eV": {"HSE06": 1.03, "DD-r²SCAN": 0.98, "HISS": 1.33, "r²SCAN": 0.7}, "doubts_on_the_cross_section": "In HSE06 the capture releases over three times its relaxation energy, where one vibration gives far too little, and other routes usually take over. An attractive centre often captures much faster through its hydrogen-like states.", "direct_multiphonon_cross_section_at_300_K_cm²": {"HSE06": "under 1e-24", "DD-r²SCAN": "under 1e-24", "HISS": "under 1e-24", "r²SCAN": "under 1e-24"}, "in_HSE06": {"coupling_eV_per_u½Å": 0.002, "coupling_taken_at": "Nb_i(0)", "Sommerfeld_factor_at_300_K": 6.9}}, "agreement_between_methods": {"the_level_lies": {"in the gap's upper half": "HSE06, DD-r²SCAN, HISS and r²SCAN"}, "the_lower_barrier_on_the_curves_is": {"the electron's": "HSE06, DD-r²SCAN, HISS and r²SCAN"}, "the_electron's_capture_is": {"inverted": "HSE06, DD-r²SCAN, HISS and r²SCAN"}, "the_hole's_capture_is": {"inverted": "HSE06, DD-r²SCAN, HISS and r²SCAN"}, "range_of_λ_among_the_hybrids_as_percent_of_its_mean": 14}, "atoms_in_HSE06": {"orbital_that_takes_the_carrier": "By Löwdin's projections at x = 0.5 and one k-point, which can make like atoms differ, it has 37% on Nb1 (mostly d), 8% on Si6 (mostly p), 8% on Si7 (mostly p) and 8% on Si5 (mostly p), and 7% on the half of the atoms that is furthest from the defect.", "bonds_and_near_distances_that_change_most_Å_from_0_to_-1": ["Si4–Nb1 2.524 → 2.454", "Si7–Si1 2.475 → 2.416", "Si6–Si3 2.475 → 2.417", "Si5–Si2 2.475 → 2.417", "Si10–Nb1 2.804 → 2.768", "Si9–Nb1 2.803 → 2.768"], "columns": "atom | place at x = 0, in Å from the defect's middle | move to x = 1, in Å | moments at x = 0 and 1, in μB", "nearest_atoms": ["Nb1 | 0.00 0.00 0.00 | 0.00 0.00 0.00 | 0.41 0.00", "Si1 | 1.43 1.43 -1.38 | -0.02 -0.02 -0.04 | 0.03 0.00", "Si2 | 1.43 -1.38 1.43 | -0.02 -0.04 -0.02 | 0.03 0.00", "Si3 | -1.38 1.43 1.43 | -0.04 -0.02 -0.02 | 0.03 0.00", "Si4 | -1.46 -1.46 -1.46 | 0.04 0.04 0.04 | 0.03 0.00", "Si5 | -0.03 -2.74 -0.03 | 0.02 -0.03 0.03 | 0.06 0.00", "Si6 | -2.74 -0.03 -0.03 | -0.03 0.02 0.02 | 0.06 0.00", "Si7 | -0.03 -0.03 -2.74 | 0.03 0.03 -0.03 | 0.06 0.00", "Si8 | 0.00 0.00 2.80 | 0.00 0.00 -0.04 | 0.02 0.00", "Si9 | 0.00 2.80 0.00 | 0.00 -0.04 0.00 | 0.02 0.00", "Si10 | 2.80 0.00 0.00 | -0.04 0.00 0.00 | 0.02 0.00", "Si11 | -2.79 -2.79 -2.79 | 0.04 0.04 0.03 | 0.03 0.00"]}, "curves_in_HSE06": {"columns": "x | Q in u½Å | the cell's energy in eV above its own minimum, of Nb_i(0) | of Nb_i(-1). Brackets mark a point that the curve leaves out, as one charge's electrons are changing their state there or before it, and a dash one that wasn't obtained.", "points": ["-7.18 | -7.07 | 2.607 | –", "-5.03 | -4.95 | 1.369 | (1.723)", "-3.06 | -3.01 | 0.560 | 0.906", "-1.37 | -1.35 | 0.125 | 0.360", "0.00 | 0.00 | 0.000 | 0.073", "0.25 | 0.25 | 0.005 | 0.042", "0.50 | 0.49 | 0.019 | 0.019", "0.75 | 0.74 | 0.043 | 0.005", "1.00 | 0.98 | 0.078 | 0.000", "2.35 | 2.31 | (0.200) | 0.161", "3.55 | 3.50 | – | 0.635", "4.67 | 4.60 | – | 1.431", "5.78 | 5.69 | – | 2.633"]}, "host_crystal": {"primitive_cell_Å": ["0.0000 2.7221 -2.7221", "-2.7221 -2.7221 0.0000", "0.0000 2.7221 2.7221"], "supercell_matrix": [[-3, -6, -3], [-3, 0, 3], [-3, 0, -3]], "nearest_image_Å": 16.3, "means_over_directions_in_HSE06": {"optical_permittivity": 11.22, "static_permittivity": 11.2}, "masses_of_one_band_and_valley_in_HSE06": {"electron": {"density_of_states": 0.32, "harmonic_mean": 0.26}, "hole": {"density_of_states": 0.57, "harmonic_mean": 0.22}}}, "run_times": ["HSE06 relaxation and search for lower electronic states in our DFT code, 3 runs (217 atoms): 30 to 48 s each on one H200.", "HSE06 in our DFT code: both charges' relaxations, the points of both curves, and the searches for lower electronic states (217 atoms): 276 s on one H200.", "HSE06 relaxation of the perfect supercell, and band edges in the primitive cell, in our DFT code (216 atoms): 23 s on one H200.", "HSE06 electron–phonon couplings with the band edges in our DFT code (217 atoms): 218 s on one H200.", "DD-r²SCAN in our DFT code: both charges' relaxations, the points of both curves, and the searches for lower electronic states (217 atoms): 392 s on one H200.", "DD-r²SCAN relaxation of the perfect supercell, and band edges in the primitive cell, in our DFT code (216 atoms): 18 s on one H200.", "HISS in our DFT code: both charges' relaxations, the points of both curves, and the searches for lower electronic states (217 atoms): 364 s on one H200.", "HISS relaxation of the perfect supercell, and band edges in the primitive cell, in our DFT code (216 atoms): 29 s on one H100.", "r²SCAN in our DFT code: both charges' relaxations, the points of both curves, and the searches for lower electronic states (217 atoms): 1,788 s on 32 vCPUs (AMD EPYC).", "r²SCAN relaxation of the perfect supercell, and band edges in the primitive cell, in our DFT code (216 atoms): 31 s on 32 vCPUs (AMD EPYC)."]}